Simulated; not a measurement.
{"step": "H in the O vacancy + H on a nearby anion → the vacancy + H₂, in a cell of charge +2", "site": "a vacancy of O", "place": "6.4 Å into the amorphous InGaZn₄O₇ from interface 1, amorphous InGaZn₄O₇ under amorphous Al₂O₃", "stack": "amorphous Al₂O₃ on amorphous InGaZn₄O₇", "series": ["the reactions of one O vacancy (at O90, a vacancy of O) in a stack of amorphous Al₂O₃ on amorphous InGaZn₄O₇, by the reagent", "the step H in the O vacancy + H on a nearby anion → the vacancy + H₂, in a cell of charge +2, at the O vacancy of amorphous InGaZn₄O₇ in a stack of amorphous Al₂O₃ on amorphous InGaZn₄O₇, by its depth at interface 1, amorphous InGaZn₄O₇ under amorphous Al₂O₃"], "model": "The clean cell has 273 atoms and is 11.0 × 11.0 Å in the plane. It repeats 14 Å of amorphous InGaZn₄O₇ and 11 Å of amorphous Al₂O₃, with no vacuum. The periodic stack has 14 Å of amorphous InGaZn₄O₇ and 11 Å of amorphous Al₂O₃, with two abrupt interfaces and no hydrogen. Both glasses were melted and quenched together, with walls to keep their cations from mixing, on the learned potential NEP89, and then annealed on the learned potential PET-MAD, while a restraint kept the layers from polarising along the normal. This one was chosen from 10 that r²SCAN relaxed, by their energies, gaps, built-in fields and odd coordinations. r²SCAN aged it by keeping whichever of 490 local disturbances lowered it, and relaxed its atoms and its period at a fixed area. The disorder of so small a cell leaves a built-in field of about 0.6 V/nm in the amorphous Al₂O₃, in r²SCAN. It is one model of many possible local structures.", "method": "Plane-wave PAW DFT in our DFT code, with waves that fade out about a cutoff of 510 eV and end at 561, the one k-point (¼, ¼, ¼) and 0.01 eV of Gaussian smearing. A model of springs sketched routes for this step, with its possible partners and the sides from which they meet. A learned potential followed those, and proposed 4 routes. The meta-GGA r²SCAN took a single point at each one's top, and relaxed the ends of each, with all atoms free in a fixed lattice. It ran a climbing-image nudged elastic band of five inner images on 3 of them, and the one with about the lowest top is given, with a preference for the named bonds and for low ends. The screened hybrid HSE06 then relaxed that route's ends and band again. The values in the double range-separated hybrid HISS are single points on HSE06's structures. A charge's periodic images are removed by this study's own solution of Komsa and Pasquarello's model for layered dielectrics. A band edge is the bulk's in the same functional, lined up by the potential in its layer. Every functional's start, top and end were solved with a search for lower electronic states. This is one step at one site of one model, and another mechanism can be lower. The energies have no vibrations, tunnelling or temperature.", "known_errors": "Against 10 measured activation energies of H₂'s reaction with dangling bonds and of the H's loss, with zero-point terms, HSE06 was 0.35 eV off on average (16% of their size). That missed our marks, but beat predicting no change between like cases. The others' mean misses were: HISS 0.36 eV (17%), r²SCAN 0.39 eV (18%). At the Si and Ge of a channel, its barriers counted from H₂ in the gas were on average 0.33 eV too low (21%), and its energies to free an H atom 0.48 eV too high (18%). Some of the measured barriers count from H₂ dissolved in the oxide, which could move that first error by 0.1 eV (6%) either way. Those are all in Si, SiGe, SiC or SiO₂, and no other material's, passivant's or step's energy was checked. In 162 cases drawn at random, a wider search from another seed found a top over 0.1 eV lower in r²SCAN for 11, by up to 1.05 eV (65% of its barrier). In 124 cases, VASP's r²SCAN barrier on the same structures differed by 0.01 eV on average (0.9%).", "notes": ["In HSE06 the end lies under 0.03 eV below the top, and so is hardly a minimum.", "In r²SCAN the program warned that the band's barrier is doubtful.", "In r²SCAN no point of the path is higher than its end, which stands for the top.", "In r²SCAN another route's end, with the products placed otherwise, lies 0.25 eV under this one's, so the barrier from there is that much higher."], "conventions": "The reaction energy is the end's less the start's. Each is this route's own local minimum, with the reactants or the products side by side, and their lowest form can lie well under it. Atoms keep their numbers in the clean stack, but for added ones and the site's own H, which follow those, and z runs across the layers. Each near atom is given in one periodic image, so a bond may cross the cell's edge. An IAO charge is an atom's charge in our DFT code's intrinsic atomic orbitals. This thin cell's gap is wider than the bulk's, so it can hold a carrier on atoms that it would leave in a thick layer.", "bonds_in_HSE06": {"broken": ["In12–H274", "In14–H274", "O249–H275"], "formed": ["In14–O81", "Zn45–O249", "H274–H275"]}, "barrier_eV": {"HSE06": 1.22, "HISS": 1.31, "r²SCAN": 1.11}, "reverse_barrier_eV": {"HSE06": 0.01, "HISS": 0.02, "r²SCAN": 0.0}, "reaction_energy_eV": {"HSE06": 1.21, "HISS": 1.29, "r²SCAN": 1.11}, "agreement_of_the_functionals": {"spread_of_the_barrier": "0.20 eV, or 16% of HSE06's barrier", "all_give_the_reaction_energy_one_sign": true}, "paths": {"HSE06": {"distance_along_it_angstrom": [0.0, 1.62, 3.38, 5.33, 6.46, 8.51, 9.06], "uncorrected_energy_eV": [0.0, 1.02, 1.03, 0.97, 0.98, 1.18, 1.18], "lengths_angstrom": {"Ga11–H274": [3.24, 3.75, 2.88, 2.41, 2.38, 2.64, 2.88], "In12–H274": [2.08, 2.25, 2.47, 3.05, 3.24, 3.66, 3.82], "In14–O81": [2.91, 2.27, 2.2, 2.22, 2.22, 2.22, 2.23], "In14–H274": [1.84, 2.09, 2.44, 3.0, 3.9, 5.03, 5.35], "Zn45–O249": [2.59, 2.2, 2.06, 2.08, 2.08, 2.08, 2.08], "Zn55–H274": [2.54, 2.66, 3.06, 3.05, 2.77, 3.06, 3.1], "Zn64–H274": [3.02, 3.41, 3.05, 2.41, 2.37, 2.97, 3.21], "O249–H275": [0.98, 1.22, 2.47, 3.6, 3.58, 3.88, 4.04], "H274–H275": [2.36, 1.03, 0.76, 0.75, 0.75, 0.75, 0.76]}}, "r²SCAN": {"distance_along_it_angstrom": [0.0, 1.41, 2.82, 4.38, 5.86, 6.94, 8.55], "uncorrected_energy_eV": [0.0, 0.54, 0.97, 0.83, 0.87, 0.92, 1.06], "lengths_angstrom": {"Ga11–H274": [3.28, 3.65, 3.09, 2.54, 2.35, 2.37, 2.83], "In12–H274": [2.05, 2.15, 2.38, 2.7, 3.47, 3.47, 3.79], "In14–O81": [2.55, 2.32, 2.2, 2.24, 2.24, 2.25, 2.25], "In14–H274": [1.89, 2.02, 2.35, 2.6, 3.59, 4.28, 5.18], "Zn45–O249": [2.54, 2.26, 2.07, 2.1, 2.11, 2.11, 2.11], "Zn55–H274": [2.56, 2.72, 2.9, 3.08, 3.03, 2.93, 3.06], "Zn64–H274": [3.11, 3.42, 3.17, 2.83, 2.26, 2.54, 3.15], "O249–H275": [0.98, 1.03, 2.15, 2.94, 3.4, 3.52, 3.95], "H274–H275": [2.29, 1.31, 0.77, 0.76, 0.75, 0.75, 0.75]}}}, "hydrogen's_vibrations_in_r²SCAN": {"moving_atoms_with_all_others_held": ["H274", "H275"], "harmonic_modes_per_cm": {"start": [668, 762, 762, 1071, 1353, 3371], "top": [135, 287, 577, 614, 675, 4167], "end": [135, 287, 577, 614, 675, 4167]}, "zero_point_energy_to_add_eV": {"barrier": {"H": -0.095, "D": -0.067}, "reverse_barrier": {"H": 0.0, "D": 0.0}, "reaction_energy": {"H": -0.095, "D": -0.067}}}, "rates": {"about": "Estimates as (kT/h) exp(−barrier/kT), with any zero-point term above, and with no entropy or tunnelling. They are for atoms that already lie as at that end, so the supply of a reactant isn't in them. A barrier under 0.15 eV has none, nor has a path with no top between its ends, or an end that is held or that lies over a dip. The isotope ratio is from the harmonic partition functions of the modes above. An error of 0.1 eV is a factor of 18 at 125 °C, and of 6 at 400 °C.", "forward at 125 °C": {"log10_per_second": {"HSE06": -1.3, "HISS": -2.5}, "spread_in_decades": 1.2}, "forward at 400 °C": {"log10_per_second": {"HSE06": 4.7, "HISS": 4.1}, "spread_in_decades": 0.6}}, "electrons_in_HSE06": {"gap of amorphous InGaZn₄O₇, eV": 2.47, "start": {"iao_charges": {"H274": -0.25, "H275": 0.37, "Ga11": 1.0, "In14": 0.98, "Zn64": 1.47, "Zn55": 1.49, "O249": -0.9}}, "top": {"iao_charges": {"H274": 0.08, "H275": -0.07, "Ga11": 1.0, "In14": 1.09, "Zn64": 1.47, "Zn55": 1.48, "O249": -1.08}}, "end": {"iao_charges": {"H274": 0.09, "H275": -0.06, "Ga11": 1.0, "In14": 1.09, "Zn64": 1.47, "Zn55": 1.48, "O249": -1.08}}}, "ends_in_HSE06": {"start": [{"atom": "H274", "bonds_angstrom": {"In14": 1.837, "In12": 2.082}, "bond_angles_degrees": [133.2]}, {"atom": "H275", "bonds_angstrom": {"O249": 0.978}}, {"atom": "Ga11", "bonds_angstrom": {"O85": 1.875, "O200": 1.91, "O139": 1.932, "O131": 2.035, "O108": 2.055}}, {"atom": "In14", "bonds_angstrom": {"H274": 1.837, "O138": 2.007, "O128": 2.067, "O219": 2.084}, "bond_angles_degrees": [93.4, 100.0, 108.1, 111.4, 118.3, 127.1]}, {"atom": "Zn64", "bonds_angstrom": {"O88": 1.923, "O112": 1.985, "O103": 2.025, "O219": 2.13}, "bond_angles_degrees": [81.6, 89.5, 94.5, 97.9, 158.3, 169.4]}, {"atom": "Zn55", "bonds_angstrom": {"O88": 1.902, "O249": 1.99, "O105": 1.991, "O208": 2.016}, "bond_angles_degrees": [87.1, 95.4, 96.8, 115.8, 122.4, 134.9]}, {"atom": "O249", "bonds_angstrom": {"H275": 0.978, "Ga8": 1.914, "Zn55": 1.99}, "bond_angles_degrees": [99.3, 104.6, 120.7]}], "end": [{"atom": "H274", "bonds_angstrom": {"H275": 0.755}}, {"atom": "H275", "bonds_angstrom": {"H274": 0.755}}, {"atom": "Ga11", "bonds_angstrom": {"O85": 1.88, "O139": 1.908, "O200": 1.915, "O131": 2.018, "O108": 2.116}}, {"atom": "In14", "bonds_angstrom": {"O219": 2.021, "O128": 2.026, "O138": 2.041, "O81": 2.225}, "bond_angles_degrees": [78.9, 85.6, 103.0, 104.0, 108.2, 147.7]}, {"atom": "Zn64", "bonds_angstrom": {"O88": 1.916, "O112": 1.984, "O103": 2.012, "O219": 2.118}, "bond_angles_degrees": [82.4, 89.0, 96.0, 96.1, 159.5, 168.3]}, {"atom": "Zn55", "bonds_angstrom": {"O249": 1.897, "O88": 1.941, "O208": 2.02, "O105": 2.051}, "bond_angles_degrees": [85.1, 95.1, 105.9, 115.4, 122.7, 130.5]}, {"atom": "O249", "bonds_angstrom": {"Ga8": 1.831, "Zn55": 1.897, "Zn45": 2.077}, "bond_angles_degrees": [107.6, 109.3, 111.4]}]}, "near_atoms_in_HSE06_angstrom": {"start": {"H275": [1.79, 2.69, 2.32], "H274": [-0.05, 2.39, 0.85], "O88": [-0.4, -0.65, 2.06], "Zn55": [1.17, 0.39, 1.84], "O105": [2.31, 0.91, 0.28], "In18": [2.15, -0.41, -1.44], "O131": [-1.67, -0.26, -2.07], "O108": [0.78, 1.06, -2.05], "Zn41": [0.49, -2.39, 1.33], "Zn64": [-2.04, 0.32, 1.81], "O98": [-1.02, -2.76, -0.06], "Ga11": [-1.16, 1.71, -2.11], "In12": [1.43, 2.72, -0.57], "O224": [1.0, -1.86, -2.54], "O208": [2.22, -1.27, 2.28], "O112": [-3.0, -1.21, 0.98], "O200": [-0.38, 3.35, -1.52], "In21": [-0.24, -0.49, -3.64], "O249": [1.57, 1.99, 2.96], "O85": [-2.98, 2.11, -1.86], "O219": [-1.65, 1.91, 3.17], "O103": [-3.57, 1.54, 1.28], "Zn36": [-3.52, 0.39, -2.45], "O139": [-0.75, 1.6, -3.99], "Zn57": [4.06, 1.61, 1.08], "In14": [-0.95, 3.49, 2.01], "Zn51": [-4.55, -0.1, 0.71], "Zn45": [-0.39, 1.79, 4.64], "O253": [2.51, 3.93, 0.7], "O259": [-2.58, -1.24, 4.08], "O138": [-2.46, 4.6, 1.29], "Ga8": [3.14, 2.06, 4.04], "Zn28": [-3.73, 2.15, 3.13], "O91": [4.36, 2.46, 2.76], "O128": [0.35, 4.99, 2.6], "O81": [-1.97, 5.18, 4.15]}, "top, those over 0.1 Å from the start": {"H275": [0.0, 0.0, 0.0], "H274": [-0.44, -0.27, -0.55], "Zn55": [1.16, 0.46, 1.95], "O105": [2.22, 1.0, 0.27], "O108": [0.89, 1.1, -2.27], "In12": [1.59, 2.77, -0.7], "O200": [-0.34, 3.27, -1.38], "O249": [1.24, 1.96, 3.11], "O139": [-0.84, 1.57, -4.03], "In14": [-1.06, 3.64, 2.54], "Zn45": [-0.21, 1.69, 4.58], "O253": [2.58, 4.2, 0.34], "O138": [-2.49, 4.38, 1.28], "Ga8": [2.89, 2.09, 3.91], "O91": [4.18, 2.51, 2.7], "O128": [0.36, 5.08, 2.56], "O81": [-1.91, 5.05, 4.04]}, "end, those over 0.1 Å from the start": {"H275": [0.21, -0.31, -0.07], "H274": [-0.23, -0.58, -0.62], "Zn55": [1.16, 0.47, 1.94], "O105": [2.22, 1.0, 0.27], "O108": [0.89, 1.11, -2.26], "In12": [1.59, 2.77, -0.7], "O200": [-0.35, 3.27, -1.38], "O249": [1.24, 1.96, 3.11], "O139": [-0.85, 1.56, -4.02], "In14": [-1.07, 3.65, 2.54], "Zn45": [-0.21, 1.69, 4.57], "O253": [2.58, 4.19, 0.35], "O138": [-2.5, 4.38, 1.28], "Ga8": [2.88, 2.09, 3.91], "O91": [4.18, 2.51, 2.71], "O128": [0.35, 5.09, 2.56], "O81": [-1.92, 5.06, 4.04]}}, "other_routes_in_r²SCAN": ["Its top lies 0.06 eV over the given one's.", "Its top lies 0.04 eV over the given one's."], "run_times": ["r²SCAN relaxation in our DFT code (273 atoms): 41 s on 16 vCPUs (AMD EPYC).", "r²SCAN single point with a search for lower states in our DFT code, 3 runs (273 to 274 atoms): 156 to 219 s each on 16 vCPUs (AMD EPYC, Intel Xeon).", "sketches of the reaction's routes from a model of springs: 6 s on 2 vCPUs (AMD EPYC).", "searches for saddles and their ends with a learned potential, and not DFT (274 atoms): 79 s on one shared H100.", "r²SCAN single point in our DFT code, 4 runs (274 atoms): 53 to 81 s each on 16 vCPUs (AMD EPYC).", "r²SCAN relaxation of a reaction's end in our DFT code, 8 runs (274 atoms): 106 to 455 s each on 16 vCPUs (AMD EPYC, Intel Xeon).", "r²SCAN elastic band in our DFT code, 3 runs (274 atoms): 1,173 to 1,257 s each on 16 vCPUs (Intel Xeon).", "HSE06 relaxation in our DFT code (273 atoms): 400 s on 16 vCPUs (AMD EPYC).", "HSE06 single point with a search for lower states in our DFT code (273 atoms): 607 s on 32 vCPUs (AMD EPYC).", "HSE06 relaxation of a reaction's end in our DFT code, 2 runs (274 atoms): 18 to 34 s each on one H200.", "HSE06 elastic band in our DFT code (274 atoms): 182 s on one H200.", "HSE06 single point with a search for lower states in our DFT code, 3 runs (274 atoms): 43 to 44 s each on one H200.", "HISS single point with a search for lower states in our DFT code, 3 runs (274 atoms): 60 to 71 s each on one H200.", "HISS single point with a search for lower states in our DFT code (273 atoms): 625 s on 32 vCPUs (AMD EPYC).", "r²SCAN displacements of hydrogen in our DFT code, 2 runs (274 atoms): 405 to 440 s each on 16 vCPUs (Intel Xeon)."]}